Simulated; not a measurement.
{"formula": "Ba2CaRhO6", "space_group": "Fm-3m", "property": "electric field gradients and quadrupole couplings", "method": {"name": "r²SCAN", "program": "dft", "known_error": "In our tests on 74 crystals, none a known magnet or with a U, 83 quadrupole couplings lay typically 10% from the measured ones, but small ones can be far off, and in four salts with nearly degenerate d orbitals Fe's Mössbauer splittings were mostly 1.6 to 3 times too large."}, "notes": ["The gradients are for atoms at rest. Vzz is the tensor's principal value of largest size. A coupling is the size of eQVzz/h, for the isotope's tabulated quadrupole moment Q (Stone, IAEA, INDC(NDS)-0833, 2021).", "The gradients are those of the magnetic state, whose order, uneven filling of the orbitals or slight distortion can give a site a gradient or an asymmetry that the structure's symmetry forbids. Where it makes a site's atoms differ, the largest is given. An NQR line leaves out the hyperfine field of that order, which would split it.", "The remaining notes are on the crystal's structure and ground state.", "r²SCAN can choose the wrong magnetic order, or give one to a crystal that really has none."], "caution": "The crystal's structure or ground state is in some doubt; see the notes after the results.", "structure": {"cell": {"a": 8.346}, "sites": [["Ba", "8c", 0.25, 0.25, 0.25], ["Ca", "4a", 0, 0, 0], ["Rh", "4b", 0.5, 0.5, 0.5], ["O", "24e", 0.2699, 0, 0]], "relaxed_in": "r²SCAN", "starting_structure": "a calculated one from the Alexandria database"}, "values": {"sites": {"Ba": {"Vzz_1e21_V_per_m2": 0.49, "asymmetry": 0.0, "isotope": "137Ba", "quadrupole_coupling_size_MHz": 2.8, "highest_NQR_line_MHz": 1.4}, "Ca": {"Vzz_1e21_V_per_m2": 0.0}, "Rh": {"Vzz_1e21_V_per_m2": -0.044, "asymmetry": 0.0}, "O": {"Vzz_1e21_V_per_m2": 6.76, "asymmetry": 0.0, "Vzz_axis": "along ⟨100⟩ (towards a neighbouring Rh)", "isotope": "17O", "quadrupole_coupling_size_MHz": 4.18, "highest_NQR_line_MHz": 1.25}}}, "ground_state": {"method": "r²SCAN", "program": "dft", "energy_above_hull_meV_per_atom": 0, "magnetic_order": "antiferromagnetic"}, "notes_on_the_results": {"notes": ["Among the atoms of O, Vzz lies along 3 different directions.", "By Löwdin's projections, O's p orbital along the axis of Vzz holds 1.52 electrons, and the two across it 1.68 each on average. These counts move charge from anions to cations, so they compare only between sites with like neighbours, and to about 0.03 electron. In our tests an imbalance of under 0.2 electron followed the gradient poorly.", "The remaining notes are on the crystal's structure and ground state.", "Without a U, the gap in r²SCAN of a compound with moments on an open d shell can be several times too narrow.", "The ground state leaves out spin–orbit coupling, which is strong on Rh, and can change or remove the moments, and with them the order and any gap."]}, "run_times": {"this_property": ["r²SCAN single point with electric field gradients (20 atoms, 150 k-points, spin-polarised): 16 s on 16 vCPUs (AMD EPYC).", "r²SCAN single point (20 atoms, 150 k-points, spin-polarised): 23 s on 16 vCPUs (AMD EPYC).", "Together these used 10 vCPU-minutes."]}}